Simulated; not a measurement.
{"material": "amorphous SiO₂/largely crystalline HfO₂ with an oxide layer of 75% Lu and 25% Sc", "family": "dipole layers between amorphous silica and largely crystalline hafnia", "design": {"dopant": "Sc", "codopant": "Lu", "share": 75}, "added_cations_1e14_per_cm2": {"Lu": 5.44, "Sc": 1.81}, "method": "Learned potentials made this structure. NEP89 quenched the two films, and PET-MAD relaxed them, and then, with every mass set to 25 u, melted the middle of the stack at 5000 K, held it at 3200 K for 4.5 ps, cooled it to 1400 K in 9 ps and then to 100 K, and relaxed it. r²SCAN at 500 eV (PAW, Γ point, dipole correction) then relaxed it for up to 12 steps, towards 0.12 eV/Å. Atoms tagged 0 stayed where the potentials put them, and those tagged 2 moved as one body. The undoped stacks' and crystalline oxides' values were calculated beforehand in the DFT code, with the same PAW files. A threshold shift is the vacuum step of a blank, which is the same stack with a layer of HfO₂, less this stack's.", "check_against_measurements": "This method missed its check: for six elements, differences between mean shifts were 0.32 V off, where 0.25 was allowed and predicting no change gives 0.44. That supports a large change's direction, and not its size. The other quantities are unchecked. No measured shift was compared for Lu. Measured with Sc alone, in other stacks: −0.05 V for a whole film of its oxide, with fixed charge taken out (Adachi et al., ECS Transactions 11(4), 157, 2007).", "limits": "There is no silicon channel, gate metal or fixed charge, and the layer was put at the interface by hand. The potentials have no explicit long-range electrostatics. PET-MAD's energies favour large dipoles more than r²SCAN's do, so it probably exaggerates differences between layers. The slab's free faces can set its gap. The melt's height is fixed by an assumed volume for each oxide, which the added thickness mostly repeats.", "note": "This is one small glass. Its step scatters from glass to glass by 0.6 to 1.2 V, depending on the layer, so only the mean of many is a prediction. A state's shares are as the DFT code divides it among the atoms, and another division would give other shares.", "zero_of_the_shifts": "The blank only adds HfO₂ to HfO₂, which should shift nothing, yet its vacuum step lies 0.26 ± 0.05 V from that of the stack with no layer, for an unknown cause. So the zero of these shifts is unsure by about that much, and those from the blank were mostly more negative than the measured ones. This layer's mean shift is negative from the blank and positive from the stack with no layer, so the calculation doesn't show which way it moves a threshold.", "threshold_shift_of_all_cells_V": {"mean": -0.256, "standard_error": 0.078, "cells": 124, "mean_from_the_stack_with_no_layer": 0.012}, "r2SCAN": {"vacuum_step_hafnia_less_silica_eV": -2.159, "slab_gap_eV": 3.658, "highest_filled_state_shares": {"O": 0.92, "Si": 0.03, "Hf": 0.01, "Sc": 0.0, "Lu": 0.04}, "lowest_empty_state_shares": {"O": 0.44, "Si": 0.0, "Hf": 0.55, "Sc": 0.0, "Lu": 0.01}, "threshold_shift_V": 0.541, "largest_force_left_eV_per_angstrom": 0.043, "dopants": {"Lu": {"effective_coordination_number": 5.25, "oxygen_bond_angstrom": 2.217, "share_of_its_oxygens_on_Si": 0.46, "share_of_its_oxygens_on_Hf": 0.62}, "Sc": {"effective_coordination_number": 5.09, "oxygen_bond_angstrom": 2.077, "share_of_its_oxygens_on_Si": 0.36, "share_of_its_oxygens_on_Hf": 0.73}}, "Si_O_Si_bridges": 40, "oxygens_on_one_Si": 16, "O_O_bonds": 0}, "structure_from_the_learned_potentials": {"cell_angstrom": [10.5, 10.5, 29.0], "elements": "O O O O Si O Si O O O O O Si O O Si Si Si O Si Si O O O Si O Si O O Si O O O Si O O O O O Si Si O O Si O O O O O Si Si O O O O O O Si Si O Si O O O Si Si O O Si O O Si O O Hf Hf O O O O O O O O O Hf Hf O Hf O Hf Hf Hf Hf O O Hf O Hf O O O O O O O O Hf Hf O Hf Hf Hf O O O Hf O O O O O O Hf O Hf O O O O O O Hf Hf O O O Hf O O O O Hf Hf Sc O O O O O O O Lu Lu Lu Lu O O O O Lu Sc Lu O", "tags": "10110000110111101011100100001110110111110001000101110100000011100101001011211212112221121211122221221211121222221122222121121111121221211112221211111111111111111111", "positions_angstrom": [[2.762, 7.945, 10.504], [8.443, 6.073, 7.858], [4.654, 1.053, 10.293], [6.927, 4.921, 12.88], [9.724, 2.888, 8.339], [2.887, 0.908, 8.044], [4.263, 3.494, 7.011], [10.034, 6.24, 5.848], [0.706, 9.35, 10.139], [4.002, 1.128, 12.937], [4.219, 4.968, 6.345], [8.181, 2.833, 11.901], [3.507, 1.855, 9.376], [3.146, 5.356, 10.462], [9.796, 6.741, 10.113], [7.697, 0.242, 5.869], [3.158, 3.998, 11.359], [8.454, 5.959, 6.225], [9.124, 0.525, 11.887], [5.075, 0.547, 11.807], [5.305, 4.818, 13.04], [3.634, 6.554, 8.206], [2.22, 6.694, 6.042], [1.726, 1.8, 13.959], [1.938, 1.7, 6.957], [7.77, 4.581, 5.634], [6.352, 8.117, 6.128], [4.83, 7.526, 5.984], [2.119, 10.172, 12.053], [5.982, 8.478, 10.809], [0.223, 2.665, 11.599], [3.028, 2.708, 6.255], [8.905, 8.881, 9.027], [9.046, 5.612, 9.301], [8.655, 2.882, 7.152], [9.199, 1.9, 9.523], [9.195, 9.988, 14.415], [4.738, 3.869, 11.859], [2.702, 2.625, 10.586], [9.424, 1.904, 11.129], [7.491, 9.409, 8.512], [9.236, 10.458, 5.425], [0.541, 7.594, 7.943], [2.512, 0.511, 13.37], [6.641, 9.567, 5.396], [3.904, 3.24, 8.604], [10.012, 4.357, 8.974], [6.585, 9.618, 9.835], [6.643, 8.289, 7.711], [3.641, 6.763, 9.827], [8.126, 4.463, 11.875], [0.81, 7.93, 12.4], [7.672, 0.173, 7.503], [10.124, 0.14, 17.122], [0.144, 10.117, 7.71], [0.609, 8.67, 5.541], [5.844, 3.1, 6.84], [0.024, 8.908, 8.791], [0.727, 7.261, 6.342], [7.322, 1.73, 5.317], [9.15, 8.526, 15.077], [4.836, 6.364, 13.006], [7.897, 5.012, 10.361], [1.306, 0.767, 5.785], [0.179, 10.134, 6.08], [1.635, 8.781, 11.34], [0.671, 2.4, 7.758], [8.358, 7.539, 14.05], [3.73, 6.478, 6.609], [7.495, 7.1, 5.582], [5.026, 9.385, 11.813], [7.357, 3.101, 6.223], [8.291, 8.586, 16.476], [5.246, 1.778, 19.811], [7.331, 7.056, 23.255], [8.753, 5.033, 18.423], [7.197, 8.545, 18.85], [8.479, 1.806, 23.683], [5.175, 7.25, 10.152], [8.805, 3.557, 21.87], [7.126, 1.338, 15.465], [5.175, 10.428, 17.854], [3.229, 5.302, 23.681], [0.831, 3.553, 21.677], [0.792, 8.805, 23.636], [1.212, 3.933, 19.355], [8.295, 1.092, 13.685], [8.48, 8.804, 23.683], [6.137, 3.71, 19.563], [6.08, 3.558, 21.671], [0.767, 7.139, 19.574], [6.285, 7.57, 13.677], [9.052, 9.377, 18.259], [7.332, 3.556, 23.257], [3.235, 8.809, 23.68], [6.039, 8.807, 23.624], [4.671, 8.808, 22.15], [9.465, 2.374, 14.622], [9.923, 8.806, 22.161], [3.234, 1.806, 23.679], [10.189, 5.313, 20.078], [3.55, 3.556, 21.862], [1.84, 5.622, 18.563], [6.36, 0.856, 12.779], [9.984, 6.732, 17.893], [3.555, 7.056, 21.87], [4.848, 5.299, 20.015], [4.67, 1.808, 22.15], [7.334, 0.054, 23.256], [0.79, 1.807, 23.638], [9.922, 1.807, 22.162], [2.084, 3.554, 23.26], [3.964, 1.729, 17.888], [1.579, 4.539, 15.319], [8.804, 7.059, 21.865], [6.034, 5.307, 23.627], [2.084, 7.056, 23.261], [6.081, 7.054, 21.669], [0.833, 7.059, 21.676], [5.026, 4.143, 14.527], [3.554, 0.059, 21.863], [7.148, 7.89, 11.785], [4.825, 7.458, 17.891], [2.089, 0.055, 23.262], [9.97, 8.702, 19.913], [6.034, 6.892, 19.541], [5.281, 3.553, 17.658], [10.308, 3.547, 18.066], [8.027, 0.501, 18.754], [0.787, 5.31, 23.628], [7.82, 3.185, 18.703], [8.477, 5.309, 23.68], [4.668, 5.305, 22.152], [3.48, 8.902, 18.39], [6.038, 1.809, 23.624], [4.961, 8.825, 20.06], [2.278, 8.351, 19.777], [6.32, 4.637, 16.245], [6.899, 6.004, 17.718], [8.807, 0.056, 21.871], [0.833, 0.055, 21.681], [6.082, 0.055, 21.67], [6.279, 10.403, 19.524], [9.918, 5.309, 22.156], [6.363, 7.914, 16.719], [2.624, 2.678, 18.938], [2.653, 0.141, 17.69], [2.882, 10.064, 14.624], [6.227, 6.44, 15.335], [8.2, 4.208, 16.38], [2.203, 8.062, 17.036], [3.921, 1.979, 15.907], [5.234, 0.572, 14.88], [1.38, 9.819, 16.12], [9.408, 7.285, 12.056], [1.113, 6.316, 16.477], [9.44, 5.144, 12.561], [2.394, 4.144, 12.777], [5.807, 8.993, 14.965], [7.46, 5.397, 19.978], [0.32, 3.591, 13.442], [3.004, 3.373, 14.67], [8.812, 2.072, 16.849], [0.149, 8.019, 15.408]]}, "structure_after_r2SCAN": {"cell_angstrom": [10.5, 10.5, 29.0], "elements": "O O O O Si O Si O O O O O Si O O Si Si Si O Si Si O O O Si O Si O O Si O O O Si O O O O O Si Si O O Si O O O O O Si Si O O O O O O Si Si O Si O O O Si Si O O Si O O Si O O Hf Hf O O O O O O O O O Hf Hf O Hf O Hf Hf Hf Hf O O Hf O Hf O O O O O O O O Hf Hf O Hf Hf Hf O O O Hf O O O O O O Hf O Hf O O O O O O Hf Hf O O O Hf O O O O Hf Hf Sc O O O O O O O Lu Lu Lu Lu O O O O Lu Sc Lu O", "tags": "10110000110111101011100100001110110111110001000101110100000011100101001011211212112221121211122221221211121222221122222121121111121221211112221211111111111111111111", "positions_angstrom": [[2.718, 7.904, 10.493], [8.443, 6.073, 7.858], [4.593, 1.053, 10.276], [6.79, 4.874, 12.785], [9.724, 2.888, 8.339], [2.887, 0.908, 8.044], [4.263, 3.494, 7.011], [10.034, 6.24, 5.848], [0.672, 9.331, 10.151], [3.906, 1.081, 12.918], [4.219, 4.968, 6.345], [8.096, 2.796, 11.853], [3.469, 1.85, 9.345], [3.057, 5.323, 10.417], [9.755, 6.711, 10.123], [7.697, 0.242, 5.869], [3.039, 3.947, 11.279], [8.454, 5.959, 6.225], [9.01, 0.468, 11.826], [4.984, 0.52, 11.773], [5.17, 4.721, 12.924], [3.634, 6.554, 8.206], [2.22, 6.694, 6.042], [1.595, 1.72, 13.903], [1.938, 1.7, 6.957], [7.77, 4.581, 5.634], [6.352, 8.117, 6.128], [4.83, 7.526, 5.984], [2.075, 10.132, 11.995], [5.921, 8.477, 10.756], [0.136, 2.593, 11.589], [3.028, 2.708, 6.255], [8.9, 8.877, 9.031], [9.021, 5.588, 9.291], [8.655, 2.882, 7.152], [9.156, 1.887, 9.488], [9.056, 9.85, 14.33], [4.625, 3.767, 11.744], [2.575, 2.585, 10.5], [9.337, 1.854, 11.092], [7.491, 9.409, 8.512], [9.236, 10.458, 5.425], [0.541, 7.594, 7.943], [2.413, 0.453, 13.324], [6.641, 9.567, 5.396], [3.904, 3.24, 8.604], [10.012, 4.357, 8.974], [6.552, 9.627, 9.814], [6.643, 8.289, 7.711], [3.599, 6.729, 9.815], [8.026, 4.425, 11.818], [0.767, 7.885, 12.392], [7.672, 0.173, 7.503], [9.906, -0.013, 17.06], [0.144, 10.117, 7.71], [0.609, 8.67, 5.541], [5.844, 3.1, 6.84], [0.024, 8.908, 8.791], [0.727, 7.261, 6.342], [7.322, 1.73, 5.317], [8.937, 8.397, 15.006], [4.664, 6.253, 12.89], [7.84, 4.975, 10.302], [1.306, 0.767, 5.785], [0.179, 10.134, 6.08], [1.597, 8.725, 11.329], [0.671, 2.4, 7.758], [8.17, 7.4, 13.99], [3.73, 6.478, 6.609], [7.495, 7.1, 5.582], [4.939, 9.359, 11.757], [7.357, 3.101, 6.223], [8.059, 8.471, 16.384], [4.962, 1.581, 19.652], [7.027, 6.846, 23.105], [8.487, 4.885, 18.284], [6.935, 8.376, 18.746], [8.175, 1.596, 23.533], [5.129, 7.226, 10.135], [8.501, 3.347, 21.72], [7.005, 1.192, 15.407], [4.94, 10.242, 17.67], [2.925, 5.092, 23.531], [0.527, 3.343, 21.527], [0.488, 8.595, 23.486], [0.948, 3.76, 19.2], [8.189, 0.996, 13.625], [8.176, 8.594, 23.533], [5.888, 3.52, 19.424], [5.776, 3.348, 21.52], [0.476, 6.954, 19.448], [6.114, 7.45, 13.562], [8.794, 9.24, 18.159], [7.027, 3.346, 23.107], [2.931, 8.599, 23.53], [5.734, 8.597, 23.474], [4.367, 8.598, 22.0], [9.343, 2.269, 14.578], [9.618, 8.596, 22.011], [2.93, 1.596, 23.529], [9.908, 5.112, 19.931], [3.246, 3.346, 21.712], [1.579, 5.459, 18.436], [6.265, 0.814, 12.744], [9.727, 6.57, 17.762], [3.251, 6.846, 21.72], [4.571, 5.103, 19.872], [4.366, 1.598, 22.0], [7.03, -0.155, 23.106], [0.486, 1.597, 23.488], [9.618, 1.597, 22.012], [1.78, 3.344, 23.11], [3.724, 1.557, 17.76], [1.424, 4.414, 15.223], [8.499, 6.849, 21.715], [5.73, 5.097, 23.477], [1.78, 6.846, 23.111], [5.777, 6.844, 21.518], [0.529, 6.849, 21.526], [4.885, 4.02, 14.398], [3.25, -0.151, 21.713], [7.066, 7.862, 11.735], [4.566, 7.284, 17.736], [1.785, -0.154, 23.112], [9.682, 8.508, 19.8], [5.741, 6.702, 19.386], [5.058, 3.427, 17.539], [10.076, 3.387, 17.895], [7.753, 0.336, 18.663], [0.482, 5.1, 23.478], [7.594, 3.012, 18.591], [8.172, 5.099, 23.53], [4.364, 5.096, 22.002], [3.209, 8.729, 18.235], [5.734, 1.599, 23.474], [4.661, 8.634, 19.909], [1.985, 8.164, 19.598], [6.096, 4.52, 16.128], [6.666, 5.884, 17.597], [8.503, -0.154, 21.72], [0.529, -0.155, 21.531], [5.778, -0.155, 21.52], [5.998, 10.198, 19.373], [9.614, 5.099, 22.006], [6.118, 7.793, 16.6], [2.37, 2.534, 18.762], [2.403, -0.006, 17.571], [2.744, 9.978, 14.563], [6.035, 6.32, 15.217], [7.959, 4.071, 16.28], [2.019, 7.922, 16.829], [3.769, 1.863, 15.804], [5.112, 0.446, 14.826], [1.152, 9.694, 15.965], [9.337, 7.272, 12.039], [0.908, 6.17, 16.362], [9.323, 5.102, 12.539], [2.283, 4.074, 12.703], [5.637, 8.87, 14.851], [7.177, 5.209, 19.835], [0.187, 3.543, 13.417], [2.878, 3.262, 14.569], [8.627, 1.93, 16.778], [-0.075, 7.872, 15.33]]}, "run_times": ["melt and quench of 2 cells with the learned potential PET-MAD, 64 runs (164 atoms): 2,024 to 5,140 s each on 4 vCPUs (AMD EPYC, Intel Xeon).", "r²SCAN relaxation, 128 runs (164 atoms): 130 to 1,020 s each on 16 vCPUs (AMD EPYC, Intel Xeon).", "HSE06 single point, 4 runs (164 atoms): 425 to 596 s each on 16 vCPUs (AMD EPYC)."]}